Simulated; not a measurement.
{"formula": "Ca2H3Br", "space_group": "P-3m1", "property": "dielectric response", "method": {"name": "r²SCAN perturbation theory, at 0 K", "program": "dft", "known_error": "In our tests against measurements, in r²SCAN, electronic permittivities of main-group and closed-shell compounds were typically 4% too high (65 crystals), and static ones under 20 were 4% off (85, mostly measured at room temperature)."}, "notes": ["The indices and the reflectance, at normal incidence, hold well below the gap and above the vibrations, and the polarisability is by Clausius and Mossotti's relation. A single permittivity is a mean over directions, and the single index and the reflectance follow from the mean electronic permittivity. The principal indices are listed lowest first, and the birefringence is their spread.", "Tensors have x along a and y in the plane of a and b, and a Born tensor is that of the atom at its site's listed position, with a row for each direction of the field. An element's sites are numbered in the structure's order.", "The listed frequencies are harmonic, at Γ and transverse, with each degenerate set given once. Stability away from Γ wasn't calculated.", "The remaining notes are on the crystal's structure and ground state.", "The gap in r²SCAN is typically 20 to 30% too narrow, by our tests."], "values": {"static_permittivity": 13.4, "electronic_permittivity": 4.38, "ionic_permittivity": 9.07, "refractive_index": 2.09, "principal_refractive_indices": [2.007, 2.133, 2.133], "birefringence": 0.126, "reflectance_below_the_gap": 0.125, "electronic_polarisability_Å3_per_formula_unit": 11.4, "static_permittivity_tensor": [[15.4, 0, 0], [0, 15.4, 0], [0, 0, 9.63]], "electronic_permittivity_tensor": [[4.55, 0, 0], [0, 4.55, 0], [0, 0, 4.03]], "born_charges_e": [{"site": "Ca", "mean": 2.25, "tensor": [[2.33, 0, 0], [0, 2.33, 0], [0, 0, 2.09]]}, {"site": "H1", "mean": -1.18, "tensor": [[-1.31, 0, 0], [0, -1.31, 0], [0, 0, -0.9]]}, {"site": "H2", "mean": -1.03, "tensor": [[-1.1, 0, 0], [0, -1.1, 0], [0, 0, -0.88]]}, {"site": "Br", "mean": -1.28, "tensor": [[-1.15, 0, 0], [0, -1.15, 0], [0, 0, -1.52]]}], "infrared_active_frequencies_cm-1": [102, 143, 517, 735, 881, 1085], "permittivity_that_each_adds": [2.03, 1.22, 4.96, 0.23, 0.42, 0.21], "other_optical_frequencies_cm-1": [149, 261, 897, 1025], "highest_polar_longitudinal_frequency_cm-1": 1149}, "structure": {"cell": {"a": 3.894, "c": 6.855}, "sites": [["Ca", "2d", "1/3", "2/3", 0.185], ["H", "1a", 0, 0, 0], ["H", "2d", "1/3", "2/3", 0.8512], ["Br", "1b", 0, 0, 0.5]], "relaxed_in": "r²SCAN", "starting_structure": "a calculated one from the Materials Project"}, "ground_state": {"method": "r²SCAN", "program": "dft", "energy_above_hull_meV_per_atom": 14, "magnetic_order": "none"}, "notes_on_the_results": {"notes": ["Of the 9.07 that the ions add to the mean permittivity, 4.96 comes from the vibration at 517 cm⁻¹ (kinetic energy 98% H), 2.03 from that at 102 cm⁻¹ (51% Br and 48% Ca) and 1.22 from that at 143 cm⁻¹ (51% Br and 49% Ca). The polar vibrations' mean frequency, weighted by what each adds and taken over inverse squares, is 183 cm⁻¹.", "The lowest optical vibration's kinetic energy is 51% Br and 48% Ca, and the highest one's 99% H.", "The structure's symmetry forbids piezoelectricity."]}, "run_times": {"this_property": ["r²SCAN DFPT Γ-point phonons, permittivity and Born charges with their ground state (6 atoms, 196 k-points, further k-points of its own for the field's response): 8 s on 16 vCPUs (Intel Xeon)."]}}